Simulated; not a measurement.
{"formula": "CdZnS2", "space_group": "I-42d", "property": "dielectric response", "method": {"name": "r²SCAN perturbation theory, at 0 K", "program": "dft", "known_error": "In our tests against measurements, in r²SCAN, electronic permittivities of main-group and closed-shell compounds were typically 4% too high (65 crystals), and static ones under 20 were 4% off (85, mostly measured at room temperature)."}, "notes": ["The indices and the reflectance, at normal incidence, hold well below the gap and above the vibrations, and the polarisability is by Clausius and Mossotti's relation. A single permittivity is a mean over directions, and the single index and the reflectance follow from the mean electronic permittivity. The principal indices are listed lowest first, and the birefringence is their spread.", "Tensors have x along a and y in the plane of a and b, and a Born tensor is that of the atom at its site's listed position, with a row for each direction of the field.", "The listed frequencies are harmonic, at Γ and transverse, with each degenerate set given once. Stability away from Γ wasn't calculated.", "The static permittivity is for a cell that keeps its shape, so it leaves out any part from a piezoelectric strain.", "The remaining notes are on the crystal's structure and ground state.", "The gap in r²SCAN is typically 20 to 30% too narrow, by our tests."], "caution": "Some of these results are doubtful; see the notes after them.", "structure": {"cell": {"a": 5.661, "c": 11.116}, "sites": [["Cd", "4a", 0, 0, 0], ["Zn", "4b", 0, 0, 0.5], ["S", "8d", 0.2803, 0.25, 0.125]], "relaxed_in": "r²SCAN", "starting_structure": "a calculated one from the Alexandria database"}, "values": {"static_permittivity": 8.97, "electronic_permittivity": 5.49, "ionic_permittivity": 3.48, "refractive_index": 2.34, "principal_refractive_indices": [2.331, 2.35, 2.35], "birefringence": 0.02, "reflectance_below_the_gap": 0.161, "electronic_polarisability_Å3_per_formula_unit": 12.7, "static_permittivity_tensor": [[8.96, 0, 0], [0, 8.96, 0], [0, 0, 8.99]], "electronic_permittivity_tensor": [[5.52, 0, 0], [0, 5.52, 0], [0, 0, 5.43]], "born_charges_e": [{"site": "Cd", "mean": 2.17, "tensor": [[2.21, -0.05, 0], [0.05, 2.21, 0], [0, 0, 2.08]]}, {"site": "Zn", "mean": 2.04, "tensor": [[2.01, 0.05, 0], [-0.05, 2.01, 0], [0, 0, 2.09]]}, {"site": "S", "mean": -2.1, "tensor": [[-2.1, 0, 0], [0, -2.12, 0.14], [0, 0.09, -2.09]]}], "infrared_active_frequencies_cm-1": [65, 80, 101, 165, 243, 250, 277, 303, 316], "permittivity_that_each_adds": [0.0, 0.05, 0.04, 0.05, 1.08, 2.09, 0.09, 0.02, 0.06], "other_optical_frequencies_cm-1": [77, 183, 282, 288, 310, 311], "highest_polar_longitudinal_frequency_cm-1": 331}, "ground_state": {"method": "r²SCAN", "program": "dft", "energy_above_hull_meV_per_atom": 8, "magnetic_order": "none"}, "notes_on_the_results": {"notes": ["The k-mesh may be coarse for the vibrations. It wasn't refined further, since a small error in their forces would change the static permittivity by under 4%.", "Of the 3.48 that the ions add to the mean permittivity, 2.09 comes from the vibration at 250 cm⁻¹ (kinetic energy 72% S and 18% Zn) and 1.08 from that at 243 cm⁻¹ (74% S, 15% Zn and 11% Cd). The polar vibrations' mean frequency, weighted by what each adds and taken over inverse squares, is 247 cm⁻¹. That leaves out those under 165 cm⁻¹, which together add only 0.10.", "The lowest optical vibration's kinetic energy is 75% Cd, 13% S and 12% Zn, and the highest one's 87% S and 11% Zn."]}, "run_times": {"this_property": ["r²SCAN DFPT Γ-point phonons, permittivity and Born charges with their ground state (8 atoms, 75 k-points, further k-points of its own for the field's response): 26 s on 16 vCPUs (AMD EPYC)."]}}